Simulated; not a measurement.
{"formula": "C12H11Cl2HgNOS", "space_group": "P-1", "property": "spin–orbit splittings at the band edges", "method": {"name": "r²SCAN with spin–orbit coupling", "program": "dft", "known_error": "In our tests on 11 semiconductors with no atom heavier than tellurium, r²SCAN's split-off energies were typically 5% under the measured ones (in Carrier and Wei, arXiv:cond-mat/0403409), while its gaps are usually too narrow, and its spin splittings have had only one test against measurement (Sakano et al., arXiv:1205.3005)."}, "notes": ["The bands, and so the gap, were made self-consistent with spin–orbit coupling, with no atom moved.", "The crystal has an inversion, which with time reversal keeps every level twofold, so no band's spins are split.", "Coordinates of k are in the reciprocal axes of the conventional cell.", "The remaining notes are on the crystal's structure and ground state.", "In a crystal of molecules, the gap in r²SCAN+rVV10 was typically 35 to 45% narrower than by G₀W₀ in our tests."], "structure": {"cell": {"a": 6.347, "b": 10.895, "c": 11.488, "alpha": 110.73, "beta": 99.26, "gamma": 107.82}, "sites": [["N", "2i", 0.222, 0.2001, 0.0181], ["H", "2i", 0.0321, 0.1663, 0.2637], ["H", "2i", 0.1295, 0.7268, 0.5951], ["H", "2i", 0.1048, 0.0657, 0.4601], ["H", "2i", 0.1963, 0.8217, 0.3807], ["H", "2i", 0.3417, 0.8688, 0.1008], ["H", "2i", 0.343, 0.8772, 0.8903], ["H", "2i", 0.2888, 0.5695, 0.4592], ["H", "2i", 0.3145, 0.8029, 0.251], ["H", "2i", 0.3293, 0.3265, 0.5706], ["H", "2i", 0.3514, -0.0099, 0.7035], ["H", "2i", 0.3933, 0.2214, 0.1965], ["Hg", "2i", 0.2525, 0.5286, 0.9088], ["C", "2i", 0.0222, 0.1768, 0.9324], ["C", "2i", 0.0233, 0.1689, 0.1699], ["C", "2i", 0.1829, 0.8562, 0.9157], ["C", "2i", 0.1828, 0.8516, 0.0348], ["C", "2i", 0.2258, 0.8616, 0.3072], ["C", "2i", 0.2245, 0.1978, 0.1353], ["C", "2i", 0.2735, 0.1108, 0.4482], ["C", "2i", 0.2978, 0.7731, 0.5838], ["C", "2i", 0.3604, 0.0202, 0.37], ["C", "2i", 0.3982, 0.2576, 0.5094], ["C", "2i", 0.3873, 0.6839, 0.5072], ["C", "2i", 0.423, 0.9203, 0.6451], ["O", "2i", 0.4107, 0.2251, 0.9831], ["S", "2i", 0.0697, 0.1926, 0.7923], ["Cl", "2i", 0.1856, 0.5189, 0.7004], ["Cl", "2i", 0.2885, 0.5366, 0.1186]], "relaxed_in": "r²SCAN+rVV10", "starting_structure": "a measured one from the Crystallography Open Database"}, "values": {"r²SCAN_gap_without_the_coupling_eV": 2.82, "r²SCAN_gap_with_the_coupling_eV": 2.82, "valence_top_at": "near k = (0.25, −0.33, 0.33)", "conduction_bottom_at": "Γ", "valence_spin_splitting_meV": 0, "valence_spin_splitting_coefficient_α_eV_Å": 0, "conduction_spin_splitting_meV": 0, "conduction_spin_splitting_coefficient_α_eV_Å": 0}, "ground_state": {"method": "r²SCAN+rVV10", "program": "dft", "energy_above_hull_meV_per_atom": 269, "magnetic_order": "none"}, "notes_on_the_results": {"notes": ["Without the coupling, neither edge is a threefold level that lies clear of the other bands, so no split-off energy is given.", "The remaining notes are on the crystal's structure and ground state.", "Its volume ends 6% smaller than in the measured structure from which it began. The calculation leaves out thermal and zero-point expansion."]}, "run_times": {"this_property": ["r²SCAN single point, 2 runs (58 atoms): 17 s (24 k-points) and 41 s (72 k-points) on 16 vCPUs (Intel Xeon).", "r²SCAN single point with band energies, 2 runs (58 atoms, 24 k-points): 22 s (bands at 29 k-points) and 31 s (bands at 79 k-points) on 16 vCPUs (Intel Xeon).", "r²SCAN+SOC single point with band energies (58 atoms, 24 k-points, with a search for the band edges over many further k-points): 34 s on 16 vCPUs (Intel Xeon).", "Together these used 39 vCPU-minutes."]}}